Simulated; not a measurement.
{"formula": "CeAgNSe", "space_group": "P4/nmm", "property": "effective masses", "method": {"name": "r²SCAN without spin–orbit coupling or phonons, as the bare bands' conductivity masses, averaged over each edge's carriers at 300 K", "program": "The DFT code and BoltzTraP2 26.3.1"}, "notes": ["A carrier's mass is the harmonic mean over directions.", "The distance to the next band is the least at one k-point, among the states within 0.1 eV of the edge.", "Spin–orbit coupling splits a degenerate valence top, and can make the holes' density-of-states mass lighter.", "Coordinates of k are in the reciprocal axes of the conventional cell.", "The remaining notes are on the crystal's structure and ground state.", "r²SCAN puts Cu's and Ag's filled d levels too high, so such a compound's gap is typically 0.6 to 1.1 eV too narrow, and can close."], "caution": "Some of these results are doubtful; see the notes after them.", "values": {"electron_mass_mₑ": 7.4, "electron_masses_by_direction_mₑ": {"in the ab plane": 8.1, "along c": 6.2}, "electron_density_of_states_mass_mₑ": 16, "effective_density_of_conduction_states_at_300_K_per_cm3": 1.6e+21, "conduction_bottom_at": "near k = (0.46, 0, 0.5)", "distance_to_the_next_conduction_band_eV": 0.0, "hole_mass_mₑ": 0.54, "hole_masses_by_direction_mₑ": {"in the ab plane": 0.49, "along c": 0.65}, "hole_density_of_states_mass_mₑ": 1.0, "effective_density_of_valence_states_at_300_K_per_cm3": 2.5e+19, "valence_top_at": "Γ", "distance_to_the_next_valence_band_eV": 0.0}, "structure": {"origin_choice": 2, "cell": {"a": 4.007, "c": 9.441}, "sites": [["Ag", "2a", 0.75, 0.25, 0], ["Ce", "2c", 0.25, 0.25, 0.382], ["N", "2b", 0.75, 0.25, 0.5], ["Se", "2c", 0.25, 0.25, 0.7973]], "relaxed_in": "r²SCAN", "starting_structure": "a calculated one, made by putting other elements into a structure from the Materials Project or the Crystallography Open Database and relaxing it with the learned potential PET-OMat"}, "ground_state": {"method": "r²SCAN", "program": "dft", "energy_above_hull_meV_per_atom": 36, "magnetic_order": "none"}, "notes_on_the_results": {"notes": ["Two bands meet at the valence top, to within 5 meV.", "HSE06 puts the conduction bottom at Z, so the electrons' masses may differ from these.", "The gap of these bands, 0.82 eV, is well under HSE06's with spin–orbit coupling, 1.40, so their edges may be other states than the real ones, or have other shapes.", "The conduction band may be cerium's 4f, which r²SCAN misplaces."], "on_the_method": {"known_error": "We have no test on bands as narrow as its electrons', whose masses depend strongly on the functional, and whose real carriers often hop as small polarons."}}, "run_times": {"this_property": ["r²SCAN single point with band energies, 3 runs (8 atoms, 144 k-points): from 7 s (bands at 1 k-point) to 14 s (bands at 42 k-points) on 4 vCPUs, summing to 31 s.", "r²SCAN single point with band energies, 4 runs (8 atoms, 144 k-points): from 6 s (bands at 207 k-points) to 20 s (bands at 320 k-points) on 16 vCPUs, summing to 48 s.", "BoltzTraP2, band interpolation and Boltzmann transport (8 atoms, 14 bands, 602 irreducible k-points): 23 s on 4 vCPUs (AMD EPYC).", "Together these used 16 vCPU-minutes."]}}